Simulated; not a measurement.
{"formula": "La2RuRh3P4", "space_group": "P-4m2", "property": "surface energy and work function", "of": {"face": "(0 0 1)", "terminations": ["half a plane of La, with Rh at 1.24 Å beneath it as cut", "half a plane of La, with P at 1.25 Å beneath it as cut"]}, "method": {"name": "r²SCAN on a slab", "program": "dft", "known_error": "In our r²SCAN tests, work functions were 0.2 eV too low on average and up to 0.7 (37 faces of 16 crystals), and five elements' mean surface energies within 21% of measurement; compounds' are untested."}, "notes": ["The surface stress is rough: in our test on one face of a metal, it went from 0.8 to 1.9 N/m with the mesh and the thickness.", "The cut leaves half of one plane on each side, and a face that ends in a whole plane can have very different values.", "The cut breaks 22.7 La–P (3.11 to 3.22 Å), 19.9 La–Rh (3.22 to 3.35 Å), 5.7 La–Ru (3.27 Å) and 5.7 Rh–P (2.49 Å) bonds per nm², for the two new faces together.", "The slab's two sides differ, so its energy and stress are their means, and any pair of numbers is in the order of the terminations.", "The slab is bare and stoichiometric. A learned potential (PET-OMat) chose its cut and starting positions, from which r²SCAN relaxed it, with its middle held. A reconstruction may have been missed, and no other thickness was tried."], "structure": {"cell": {"a": 4.197, "c": 9.6}, "sites": [["La", "2g", 0, 0.5, 0.2611], ["Ru", "1a", 0, 0, 0], ["Rh", "1b", 0.5, 0.5, 0], ["Rh", "2g", 0, 0.5, 0.6101], ["P", "1c", 0.5, 0.5, 0.5], ["P", "1d", 0, 0, 0.5], ["P", "2g", 0, 0.5, 0.8695]], "relaxed_in": "r²SCAN", "starting_structure": "a calculated one from the Alexandria database", "slab": {"atoms": 40, "thickness_A": 19.2, "surface_cell": {"a": 5.94, "b": 5.94, "gamma": 90.0}}}, "values": {"mean_surface_energy_J_per_m2": 1.54, "work_function_eV": [1.85, 1.66], "mean_tensile_surface_stress_averaged_over_directions_N_per_m": 1.2, "outer_atoms_move_out_from_slab_middle_A": [{"La": -0.19}, {"La": -0.38}]}, "ground_state": {"method": "r²SCAN", "program": "dft", "energy_above_hull_meV_per_atom": 5, "magnetic_order": "none"}, "notes_on_the_results": {"notes": ["Another cut of this face gives 1.48 J/m², as the mean of its two sides."]}, "run_times": {"this_property": ["The learned potential PET-OMat, first guess at the structure, which DFT may not use (10 atoms): 10 s on 4 vCPUs (AMD EPYC).", "The learned potential PET-OMat, screening and relaxations of candidate slabs, 3 runs (at most 112 atoms): from 22 s (1 face) to 4.7 min (13 faces) on 16 vCPUs, summing to 6.7 min.", "r²SCAN relaxation in a fixed cell, 4 runs (cell with vacuum): from 52 s (20 atoms, 81 k-points, 5 steps) to 2.4 min (40 atoms, 49 k-points, 5 steps) on 16 vCPUs, summing to 6.5 min.", "r²SCAN single point, 8 runs: from 8 s (10 atoms, 1,183 k-points) to 2.5 min (40 atoms, 100 k-points, cell with vacuum) on 16 vCPUs, summing to 9.0 min.", "Together these used 5.9 vCPU-hours.", "These runs were for 4 cuts of its faces together."]}}